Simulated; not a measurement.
{"material": "amorphous Al₅₆Zr₃₉Ti₅ oxide", "nominal_atomic_percent": {"Al": 20.59, "O": 63.24, "Ti": 1.84, "Zr": 14.34}, "how_its_cells_were_made": "The learned potential PET-MAD-S 1.6 cooled 6 melts of about 99 atoms (starting temperature 3500 to 4100 K) at 78 to 91 K/ps, with its pressure corrected to DFT's, to 45% of their starting temperature, and then to 300 K in a few ps. VASP, in r²SCAN+rVV10 without spin, then relaxed each glass's atoms and volume at 0 K. Springs kept the hot anions from pairing. So fast a quench leaves more disorder than a real glass has, and the composition may really crystallise or unmix.", "cell": "Number 1 of 6. One cell's values scatter about the glass's.", "atoms_in_the_cell": {"Al": 20, "O": 62, "Ti": 2, "Zr": 14}, "structure": {"method": "A learned potential's quench, last relaxed in r²SCAN+rVV10 by our DFT code.", "cubic_cell_side_angstrom": 10.419, "positions_angstrom": {"Al": [[0.77, 5.52, 2.17], [3.89, 10.33, 6.53], [1.65, 7.48, 10.18], [6.6, 6.76, 6.38], [2.18, 7.72, 4.99], [4.06, 6.03, 8.43], [4.03, 5.43, 5.61], [5.48, 0.89, 3.44], [3.69, 1.3, 8.98], [8.89, 0.42, 7.05], [3.67, 6.17, 2.84], [2.4, 8.65, 7.94], [4.1, 4.22, 10.35], [4.14, 9.39, 0.8], [6.74, 9.78, 5.76], [3.02, 2.72, 5.06], [9.25, 6.67, 0.4], [1.98, 2.54, 2.1], [8.52, 0.33, 2.66], [8.52, 4.29, 4.9]], "O": [[5.05, 10.25, 5.01], [2.4, 6.05, 5.94], [4.76, 1.34, 7.5], [2.72, 1.22, 5.92], [9.85, 5.42, 4.45], [0.11, 7.85, 0.63], [2.43, 8.84, 0.69], [1.51, 5.79, 0.48], [2.85, 8.79, 6.26], [0.55, 3.95, 7.95], [4.93, 2.81, 9.61], [6.83, 7.18, 2.65], [5.75, 2.39, 4.44], [0.55, 3.76, 2.12], [4.97, 6.23, 6.88], [4.42, 7.48, 1.87], [9.39, 5.95, 2.04], [3.17, 2.74, 3.36], [9.38, 8.59, 3.41], [7.45, 5.68, 5.26], [7.71, 2.78, 9.88], [0.36, 7.67, 5.74], [8.18, 1.76, 1.63], [5.25, 5.57, 9.62], [9.33, 3.5, 6.18], [8.79, 9.73, 8.53], [7.55, 7.41, 7.69], [10.21, 2.58, 0.01], [7.72, 7.37, 10.35], [8.63, 9.31, 5.97], [1.48, 9.07, 3.89], [3.07, 7.37, 8.94], [3.08, 10.18, 8.25], [1.94, 6.26, 3.19], [7.89, 3.75, 3.39], [4.14, 3.71, 6.06], [0.82, 8.18, 8.58], [2.11, 2.12, 8.73], [6.99, 3.93, 7.39], [9.43, 10.13, 1.21], [4.42, 4.98, 1.58], [5.35, 8.43, 10.26], [3.03, 4.7, 8.95], [1.48, 3.42, 5.57], [7.02, 10.3, 3.48], [6.93, 4.67, 1.29], [5.56, 2.06, 1.97], [2.75, 3.21, 0.65], [1.53, 0.88, 1.81], [9.44, 1.78, 8.1], [6.64, 8.05, 5.11], [7.34, 1.0, 6.37], [9.86, 0.6, 3.8], [0.18, 0.24, 6.44], [3.85, 7.45, 4.32], [4.62, 10.02, 2.43], [5.8, 9.35, 7.31], [6.99, 0.29, 10.04], [9.59, 5.92, 7.45], [9.39, 5.02, 10.05], [4.44, 0.55, 10.41], [4.72, 5.21, 4.01]], "Ti": [[6.02, 1.76, 0.2], [10.33, 9.63, 4.81]], "Zr": [[0.85, 9.51, 1.92], [6.79, 8.91, 8.96], [5.82, 3.87, 2.9], [8.77, 3.86, 8.27], [5.36, 8.46, 3.52], [1.05, 2.04, 7.05], [8.97, 1.0, 10.08], [5.99, 6.57, 0.77], [1.27, 3.93, 9.86], [0.55, 5.18, 6.13], [5.89, 2.56, 6.51], [8.46, 6.92, 3.76], [9.58, 7.92, 7.41], [8.79, 3.69, 1.34]]}}, "density": {"method": "The volume that VASP's r²SCAN+rVV10 gave after the learned potential's quench.", "known_error": "It was 4% from the measured density (root mean square) in 45 oxide glasses and dense films.", "g_per_cm3": 4.26}, "thermal_conductivity": {"method": "Calculated by the harmonic theory of Allen and Feldman, in r²SCAN+rVV10 without spin, by our plane-wave PAW DFT code. That relaxed the cell's atoms again at its volume, to 0.003 eV/Å, and found its force constants by perturbation theory, at 500 eV and Γ. They were interpolated to 4×4×4 wavevectors, with the long-ranged forces of the Born charges. A mode's diffusivity sums its couplings to the others by the heat flux, and we gave that sum's delta function a Gaussian's standard deviation of 1.4 meV, which is four spacings of the lower half of the modes. The modes have Bose–Einstein statistics, and the structure is frozen at every temperature. Anharmonicity, the long free paths of sound waves, any electrons' heat and a film's interfaces are left out.", "known_error": "It usually reads low, and it failed its check on films. For about 55 bulk oxide glasses at room temperature, it gave a median 0.8 of the measured value, and 0.65 to 1.1 for eight in ten. About a quarter of those were measured as diffusivities, which we multiplied by our own heat capacities. For 19 oxide and nitride films the median was 0.8 too, but that range was 0.5 to 1.6, and it predicted the changes between one laboratory's films no better than assuming none. In–Zn and In–Ga–Zn oxides read 0.45 to 0.75, and no oxide of Hf or Zr could be checked. Other temperatures are nearly unchecked, and the cold values can be much lower still, as Si₃N₄'s was at 100 K.", "at_300_k_w_per_m_k": 1.13, "along_x_y_and_z_at_300_k_w_per_m_k": [1.1, 1.15, 1.13], "by_temperature_w_per_m_k": {"100 K": 0.477, "150 K": 0.715, "200 K": 0.897, "250 K": 1.03, "300 K": 1.13, "400 K": 1.25, "500 K": 1.33, "600 K": 1.37}}, "dielectric_response": {"method": "Perturbation theory in r²SCAN+rVV10 by our DFT code, on a shifted 2×2×2 mesh, with the ions' part from the harmonic modes at Γ. One soft mode can dominate that part in a cell.", "known_error": "These weren't themselves checked against measurements. In 356 oxide cells both constants were a median 2% above those of a method in VASP, whose static constant erred by about 25% against measured oxides. That one was 1.6 to 1.8 times too high for five of nine films with much La or Zr, and only 0.4 to 0.6 of the four highest measured constants, those of Nb₂O₅, SrTa₂O₆, LaLuO₃ and a bismuth borate.", "electronic_dielectric_constant": 3.74, "static_dielectric_constant": 14.1, "mean_born_charges_e": {"Al": 2.97, "O": -2.17, "Ti": 4.42, "Zr": 4.73}}, "run_times": ["r²SCAN+rVV10 relaxation, perturbation theory with a field and Allen–Feldman sums in our DFT code (98 atoms): 375 s on 16 vCPUs (AMD EPYC)."]}